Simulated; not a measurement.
{"material": "amorphous Ta₅₂Ni₄₈", "family": "amorphous metals", "design": {"base": "Ta", "second": "Ni", "second_percent": 48, "third": null, "third_percent": 0, "fourth": null, "fourth_percent": 0}, "nominal_atomic_percent": {"Ni": 48.0, "Ta": 52.0}, "method": "The learned potential PET-MAD-S 1.6 cooled 6 melts of about 100 atoms (starting temperature 2200 to 2700 K) at 17 to 21 K/ps, with its pressure corrected to DFT's, to 45% of their starting temperature, and then to 300 K in a few ps. r²SCAN then relaxed each glass's atoms and volume at 0 K. So fast a quench leaves more disorder than a real glass has, and the composition may really crystallise or unmix. VASP then calculated the cells in r²SCAN at one k-point, without spin. A cell counts as relaxed if no force is over 0.15 eV/Å. For the moduli, our DFT code relaxed the atoms of each cell further, to a tolerance of 0.01 eV/Å, in r²SCAN at one k-point, at VASP's volume and with spin treated as in VASP. In the cells that gave moduli, atoms moved by up to 0.38 Å, so some of the moduli are of a slightly different structure from the other values'. Our DFT code then relaxed the atoms again under each of six strains, at ±1%. A cell gives no moduli if an atom then moves by over 0.15 Å. The cells that stay elastic may be stiffer than the others. A standard error from two or three cells can be far too small. One k-point is coarse for a metal, so a finer mesh could move the moduli either way. The moduli are Voigt's averages, an upper bound. Neighbours are counted within the mean of their solid-angle shells, and their means are over the atoms. The mean bond length averages each kind of bond's median. The formation energy is from the elements' crystals and molecules, whose runs had their own cutoff and k-meshes, with no correction.", "check_against_measurements": {"summary": "Against measurements on amorphous metals, this method's mean error, and its root-mean-square error in a change, were: density 3% high and 9% (31 cases); Young's modulus 9% low and 17% (58 cases, and 2 with no value). Over amorphous materials of all sorts, they were 1% high and 2% for 50 bond lengths, and 1% high and 13% for 53 coordination numbers. No formation energy or thermal conductivity was compared. Magnetisations were compared almost only for alloys rich in Fe, Co and Ni. The spins start parallel, so a dilute alloy can keep a moment here and really be no ferromagnet, as Co₄₅Y₅₅ did, with 0.12 T. Moduli for which DFT relaxed the atoms under strain, as here, weren't compared with measurements. In those that were, a learned potential proposed how the atoms shift, which relaxes them less fully, and so gives stiffer values. So this record's method is probably further below measured moduli, on average, than that comparison shows.", "properties": {"density": {"bar": "missed, with an error in a change of 9%, against a bar of 5.5% and 80% for predicting no change", "least_change_taken_as_resolved": "10%"}, "Young's modulus": {"bar": "unchecked", "least_change_taken_as_resolved": "22%"}}}, "density_g_per_cm3": {"mean": 13.971, "standard_error": 0.012, "cells": 6}, "youngs_modulus_gpa": {"mean": 134.205, "standard_error": 6.817, "cells": 3}, "mean_coordination": {"mean": 12.383, "standard_error": 0.057, "cells": 6}, "mean_bond_length_angstrom": {"mean": 2.75, "standard_error": 0.005, "cells": 6}, "formation_energy_ev_per_atom": {"mean": -0.097, "standard_error": 0.004, "cells": 6}, "reuss_lower_bound_on_youngs_modulus_gpa": 124.114, "neighbours": {"Ni": {"Ni": {"number": 4.59, "median_distance_angstrom": 2.538}, "Ta": {"number": 6.726, "median_distance_angstrom": 2.675}}, "Ta": {"Ni": {"number": 6.208, "median_distance_angstrom": 2.675}, "Ta": {"number": 7.16, "median_distance_angstrom": 3.003}}}, "notes_on_the_results": {"remarks": ["Cell 2 gave no elastic constants. An atom moved by over 0.15 Å under a strain of 1%, which doesn't count as elastic.", "Cell 4 gave no elastic constants. An atom moved by over 0.15 Å under a strain of 1%, which doesn't count as elastic.", "Cell 5 gave no elastic constants. An atom moved by over 0.15 Å under a strain of 1%, which doesn't count as elastic."]}, "run_times": ["tight r²SCAN relaxation in our DFT code, 6 runs (100 atoms): 61 to 149 s each on 16 vCPUs (AMD EPYC, Intel Xeon).", "r²SCAN relaxations in our DFT code at a strain of each sign, 27 runs (100 atoms): 101 to 343 s each on 16 vCPUs (AMD EPYC, Intel Xeon)."]}